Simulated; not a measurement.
{"material": "amorphous SiO₂/largely crystalline HfO₂ with an oxide layer of 50% Ga and 50% Ta", "family": "dipole layers between amorphous silica and largely crystalline hafnia", "design": {"dopant": "Ta", "codopant": "Ga", "share": 50}, "added_cations_1e14_per_cm2": {"Ga": 3.63, "Ta": 3.63}, "method": "Learned potentials made this structure. NEP89 quenched the two films, and PET-MAD relaxed them, and then, with every mass set to 25 u, melted the middle of the stack at 5000 K, held it at 3200 K for 4.5 ps, cooled it to 1400 K in 9 ps and then to 100 K, and relaxed it. r²SCAN at 500 eV (PAW, Γ point, dipole correction) then relaxed it for up to 12 steps, towards 0.12 eV/Å. Atoms tagged 0 stayed where the potentials put them, and those tagged 2 moved as one body. The undoped stacks' and crystalline oxides' values were calculated beforehand in the DFT code, with the same PAW files. A threshold shift is the vacuum step of a blank, which is the same stack with a layer of HfO₂, less this stack's.", "check_against_measurements": "This method missed its check: for six elements, differences between mean shifts were 0.32 V off, where 0.25 was allowed and predicting no change gives 0.44. That supports a large change's direction, and not its size. The other quantities are unchecked. No measured shift was compared for Ga.", "limits": "There is no silicon channel, gate metal or fixed charge, and the layer was put at the interface by hand. The potentials have no explicit long-range electrostatics. PET-MAD's energies favour large dipoles more than r²SCAN's do, so it probably exaggerates differences between layers. The slab's free faces can set its gap. The melt's height is fixed by an assumed volume for each oxide, which the added thickness mostly repeats.", "note": "This is one small glass. Its step scatters from glass to glass by 0.6 to 1.2 V, depending on the layer, so only the mean of many is a prediction. A state's shares are as the DFT code divides it among the atoms, and another division would give other shares.", "zero_of_the_shifts": "The blank only adds HfO₂ to HfO₂, which should shift nothing, yet its vacuum step lies 0.26 ± 0.05 V from that of the stack with no layer, for an unknown cause. So the zero of these shifts is unsure by about that much, and those from the blank were mostly more negative than the measured ones.", "threshold_shift_of_all_cells_V": {"mean": 0.022, "standard_error": 0.058, "cells": 127, "mean_from_the_stack_with_no_layer": 0.29}, "r2SCAN": {"vacuum_step_hafnia_less_silica_eV": -2.053, "slab_gap_eV": 4.045, "highest_filled_state_shares": {"Si": 0.03, "O": 0.96, "Hf": 0.0, "Ga": 0.01, "Ta": 0.0}, "lowest_empty_state_shares": {"Si": 0.0, "O": 0.38, "Hf": 0.44, "Ga": 0.0, "Ta": 0.18}, "threshold_shift_V": 0.032, "largest_force_left_eV_per_angstrom": 0.075, "dopants": {"Ga": {"effective_coordination_number": 3.81, "oxygen_bond_angstrom": 1.838, "share_of_its_oxygens_on_Si": 0.53, "share_of_its_oxygens_on_Hf": 0.2}, "Ta": {"effective_coordination_number": 4.58, "oxygen_bond_angstrom": 1.911, "share_of_its_oxygens_on_Si": 0.2, "share_of_its_oxygens_on_Hf": 0.7}}, "Si_O_Si_bridges": 40, "oxygens_on_one_Si": 16, "O_O_bonds": 0}, "structure_from_the_learned_potentials": {"cell_angstrom": [10.5, 10.5, 29.0], "elements": "Si O O Si O O Si O O O O O O O O O O O Si Si O Si O O O O Si Si O O Si O O Si Si O Si O Si Si O O O O Si Si O O O O O O O Si Si O O O Si Si Si O O Si O O O Si O O O Si O Hf Hf O Hf O O O Hf O O Hf O O O O O O Hf Hf Hf O O O O Hf O Hf Hf O O Hf Hf O O Hf O Hf Hf O Hf O Hf O Hf O O O O O Hf O O Hf O O O Hf O O O O O O O O O O O Hf O Hf Ga Ta Ga O O O Ga O Ta O O O Ta O O Ga O O O O Ta O O O", "tags": "110110010111001001101111011001000100010100000111100100100011011010001010111222122112212221121211222211121221122221121111221122121121211221221112111111111111111111111111", "positions_angstrom": [[3.493, 1.88, 11.505], [3.29, 6.867, 9.62], [6.627, 9.704, 5.361], [6.842, 1.719, 13.511], [1.755, 4.65, 15.882], [6.718, 4.893, 7.555], [4.509, 2.993, 8.268], [5.892, 2.913, 9.113], [7.6, 8.615, 7.653], [0.776, 0.908, 14.653], [8.335, 6.608, 12.069], [5.745, 6.049, 11.994], [5.556, 5.339, 5.218], [1.045, 4.351, 5.878], [3.864, 9.471, 9.666], [8.348, 3.036, 8.218], [1.243, 9.675, 5.492], [7.366, 4.839, 10.138], [0.109, 3.97, 12.032], [0.204, 8.68, 6.268], [5.905, 9.1, 12.157], [6.024, 10.431, 11.293], [9.079, 3.922, 12.571], [0.08, 3.154, 10.637], [4.457, 6.346, 7.337], [6.709, 10.065, 9.848], [2.892, 8.298, 10.316], [7.862, 9.688, 6.438], [9.864, 2.401, 6.181], [1.016, 3.157, 13.138], [4.021, 10.445, 8.377], [7.293, 3.114, 5.77], [2.915, 6.08, 5.244], [0.925, 2.218, 9.622], [3.371, 5.82, 8.4], [4.822, 3.277, 6.688], [7.117, 3.914, 8.798], [9.162, 9.138, 9.822], [1.555, 5.878, 6.134], [7.197, 6.227, 11.025], [3.652, 4.265, 8.817], [3.831, 10.454, 5.257], [1.917, 5.953, 7.715], [3.85, 1.557, 8.467], [6.113, 4.17, 6.216], [1.733, 1.897, 13.814], [7.042, 7.434, 9.943], [7.675, 0.0, 19.895], [4.709, 0.885, 11.118], [1.891, 1.73, 6.11], [5.171, 9.845, 7.396], [2.351, 2.017, 10.361], [8.015, 0.734, 6.926], [0.844, 2.901, 6.614], [0.247, 8.632, 15.245], [9.223, 9.119, 5.76], [2.683, 10.059, 7.542], [0.941, 3.118, 8.228], [0.17, 9.566, 9.345], [7.633, 8.815, 9.304], [2.395, 0.167, 6.055], [3.208, 8.057, 11.86], [8.341, 1.888, 14.184], [8.362, 2.306, 6.747], [1.345, 8.829, 10.194], [4.749, 7.971, 5.338], [0.517, 7.113, 5.876], [4.431, 6.442, 5.723], [7.017, 0.911, 12.153], [0.293, 8.938, 7.875], [0.312, 0.711, 9.372], [5.069, 9.499, 5.797], [10.246, 3.915, 20.112], [3.952, 2.036, 19.251], [9.436, 1.098, 15.827], [3.714, 9.069, 21.963], [4.832, 7.321, 22.252], [6.197, 0.318, 23.724], [4.133, 5.004, 17.366], [3.713, 5.574, 21.964], [4.83, 0.32, 22.249], [6.044, 2.034, 18.588], [9.382, 5.638, 14.537], [7.495, 9.063, 23.353], [3.714, 2.072, 21.962], [7.686, 7.887, 19.358], [8.965, 5.567, 21.964], [6.241, 2.064, 21.766], [8.64, 0.314, 23.774], [3.6, 7.705, 17.24], [5.761, 1.009, 16.662], [2.247, 9.068, 23.356], [1.387, 5.036, 19.806], [3.39, 3.822, 23.776], [4.542, 7.851, 14.417], [4.037, 2.297, 17.127], [8.639, 3.812, 23.773], [4.829, 3.822, 22.25], [8.644, 7.316, 23.78], [7.492, 2.063, 23.35], [2.254, 0.669, 16.483], [9.557, 3.38, 15.728], [0.546, 5.515, 12.042], [2.244, 2.07, 23.352], [1.62, 7.574, 17.745], [0.948, 3.82, 23.726], [8.966, 9.063, 21.963], [9.37, 9.02, 19.684], [4.298, 4.61, 14.441], [10.084, 7.315, 22.255], [10.08, 3.815, 22.25], [0.995, 9.059, 21.772], [7.495, 5.564, 23.353], [9.888, 7.061, 20.192], [6.072, 9.192, 19.594], [3.396, 7.322, 23.782], [4.563, 5.705, 19.228], [7.615, 3.894, 20.196], [0.368, 8.851, 18.448], [4.782, 0.34, 20.124], [6.243, 9.062, 21.768], [6.202, 7.316, 23.726], [0.507, 1.894, 19.228], [2.657, 6.55, 19.372], [6.198, 3.818, 23.724], [2.244, 5.57, 23.356], [10.294, 0.304, 20.188], [0.991, 2.064, 21.768], [4.56, 3.88, 20.102], [10.345, 5.208, 16.311], [6.242, 5.565, 21.768], [2.404, 0.838, 18.564], [0.992, 5.564, 21.77], [7.697, 1.011, 16.678], [2.164, 3.263, 19.328], [3.39, 0.321, 23.774], [8.964, 2.063, 21.96], [5.796, 9.679, 17.638], [0.953, 7.315, 23.731], [0.949, 0.32, 23.725], [6.448, 5.646, 18.578], [8.241, 5.748, 19.628], [5.045, 7.486, 20.102], [10.08, 0.314, 22.25], [7.041, 5.826, 16.831], [4.853, 8.44, 16.132], [9.941, 6.667, 12.939], [4.094, 10.294, 16.014], [6.621, 3.351, 13.228], [9.536, 9.614, 15.657], [5.127, 4.4, 12.788], [8.995, 2.116, 18.814], [3.465, 3.98, 15.947], [1.61, 9.25, 16.035], [6.425, 7.448, 16.366], [0.423, 1.472, 17.215], [8.348, 3.956, 14.322], [4.051, 3.35, 11.83], [0.749, 5.712, 18.074], [4.8, 7.776, 12.612], [5.819, 1.261, 14.648], [6.993, 4.625, 15.482], [0.335, 7.21, 16.128], [2.701, 2.273, 15.113], [7.487, 2.063, 19.816], [8.756, 5.568, 17.638], [2.715, 1.182, 12.764], [0.164, 8.149, 13.714]]}, "structure_after_r2SCAN": {"cell_angstrom": [10.5, 10.5, 29.0], "elements": "Si O O Si O O Si O O O O O O O O O O O Si Si O Si O O O O Si Si O O Si O O Si Si O Si O Si Si O O O O Si Si O O O O O O O Si Si O O O Si Si Si O O Si O O O Si O O O Si O Hf Hf O Hf O O O Hf O O Hf O O O O O O Hf Hf Hf O O O O Hf O Hf Hf O O Hf Hf O O Hf O Hf Hf O Hf O Hf O Hf O O O O O Hf O O Hf O O O Hf O O O O O O O O O O O Hf O Hf Ga Ta Ga O O O Ga O Ta O O O Ta O O Ga O O O O Ta O O O", "tags": "110110010111001001101111011001000100010100000111100100100011011010001010111222122112212221121211222211121221122221121111221122121121211221221112111111111111111111111111", "positions_angstrom": [[3.547, 1.87, 11.454], [3.297, 6.867, 9.621], [6.627, 9.704, 5.361], [6.939, 1.697, 13.431], [1.876, 4.616, 15.802], [6.718, 4.893, 7.555], [4.509, 2.993, 8.268], [5.888, 2.923, 9.119], [7.6, 8.615, 7.653], [0.857, 0.842, 14.557], [8.384, 6.594, 12.042], [5.795, 6.036, 11.952], [5.556, 5.339, 5.218], [1.045, 4.351, 5.878], [3.857, 9.476, 9.669], [8.348, 3.036, 8.218], [1.243, 9.675, 5.492], [7.399, 4.826, 10.132], [0.176, 3.958, 11.992], [0.204, 8.68, 6.268], [5.924, 9.101, 12.145], [6.064, 10.415, 11.257], [9.143, 3.921, 12.52], [0.11, 3.131, 10.616], [4.457, 6.346, 7.337], [6.719, 10.043, 9.812], [2.894, 8.297, 10.312], [7.862, 9.688, 6.438], [9.864, 2.401, 6.181], [1.081, 3.132, 13.094], [4.021, 10.445, 8.377], [7.293, 3.114, 5.77], [2.915, 6.08, 5.244], [0.953, 2.201, 9.602], [3.371, 5.82, 8.4], [4.822, 3.277, 6.688], [7.117, 3.914, 8.798], [9.174, 9.137, 9.822], [1.555, 5.878, 6.134], [7.244, 6.218, 10.999], [3.652, 4.265, 8.817], [3.831, 10.454, 5.257], [1.917, 5.953, 7.715], [3.85, 1.557, 8.467], [6.113, 4.17, 6.216], [1.801, 1.86, 13.743], [7.074, 7.423, 9.929], [7.799, -0.075, 19.813], [4.774, 0.894, 11.066], [1.891, 1.73, 6.11], [5.171, 9.845, 7.396], [2.377, 2.005, 10.343], [8.015, 0.734, 6.926], [0.844, 2.901, 6.614], [0.359, 8.589, 15.185], [9.223, 9.119, 5.76], [2.683, 10.059, 7.542], [0.941, 3.118, 8.228], [0.181, 9.559, 9.345], [7.656, 8.804, 9.291], [2.395, 0.167, 6.055], [3.224, 8.057, 11.856], [8.437, 1.847, 14.105], [8.362, 2.306, 6.747], [1.345, 8.814, 10.2], [4.749, 7.971, 5.338], [0.517, 7.113, 5.876], [4.431, 6.442, 5.723], [7.101, 0.872, 12.086], [0.293, 8.938, 7.875], [0.333, 0.7, 9.364], [5.069, 9.499, 5.797], [10.379, 3.822, 20.008], [4.085, 1.964, 19.154], [9.549, 1.058, 15.745], [3.856, 8.978, 21.855], [4.973, 7.23, 22.144], [6.338, 0.227, 23.616], [4.239, 4.911, 17.303], [3.854, 5.483, 21.856], [4.971, 0.228, 22.141], [6.173, 1.971, 18.482], [9.453, 5.616, 14.489], [7.637, 8.972, 23.245], [3.856, 1.981, 21.854], [7.812, 7.816, 19.247], [9.106, 5.476, 21.856], [6.382, 1.973, 21.658], [8.781, 0.222, 23.667], [3.752, 7.61, 17.174], [5.878, 0.951, 16.566], [2.388, 8.977, 23.249], [1.511, 4.954, 19.69], [3.532, 3.73, 23.668], [4.613, 7.755, 14.356], [4.15, 2.225, 17.036], [8.781, 3.721, 23.666], [4.971, 3.731, 22.142], [8.786, 7.224, 23.673], [7.633, 1.972, 23.242], [2.378, 0.601, 16.393], [9.673, 3.336, 15.645], [0.618, 5.5, 12.001], [2.385, 1.979, 23.244], [1.764, 7.5, 17.658], [1.089, 3.729, 23.618], [9.108, 8.972, 21.855], [9.498, 8.933, 19.577], [4.405, 4.559, 14.373], [10.225, 7.224, 22.147], [10.221, 3.724, 22.142], [1.136, 8.967, 21.664], [7.636, 5.473, 23.245], [10.01, 6.974, 20.088], [6.205, 9.109, 19.481], [3.537, 7.231, 23.675], [4.689, 5.626, 19.132], [7.744, 3.808, 20.097], [0.509, 8.767, 18.364], [4.921, 0.262, 20.024], [6.384, 8.97, 21.66], [6.344, 7.224, 23.618], [0.642, 1.806, 19.131], [2.78, 6.472, 19.296], [6.339, 3.727, 23.616], [2.385, 5.479, 23.248], [10.425, 0.218, 20.083], [1.132, 1.972, 21.66], [4.694, 3.798, 20.007], [10.464, 5.166, 16.22], [6.383, 5.474, 21.66], [2.538, 0.757, 18.477], [1.134, 5.473, 21.662], [7.807, 0.962, 16.576], [2.294, 3.184, 19.212], [3.532, 0.23, 23.666], [9.105, 1.972, 21.852], [5.927, 9.617, 17.538], [1.094, 7.224, 23.623], [1.09, 0.229, 23.617], [6.573, 5.59, 18.491], [8.369, 5.661, 19.528], [5.172, 7.414, 19.999], [10.222, 0.223, 22.142], [7.169, 5.805, 16.745], [4.966, 8.38, 16.046], [9.998, 6.643, 12.888], [4.22, 10.228, 15.916], [6.714, 3.324, 13.153], [9.66, 9.567, 15.642], [5.213, 4.368, 12.715], [9.122, 2.019, 18.701], [3.571, 3.913, 15.861], [1.74, 9.19, 15.948], [6.565, 7.419, 16.265], [0.559, 1.413, 17.122], [8.435, 3.92, 14.27], [4.096, 3.343, 11.783], [0.867, 5.651, 17.983], [4.835, 7.746, 12.547], [5.91, 1.253, 14.569], [7.079, 4.575, 15.43], [0.473, 7.157, 16.048], [2.77, 2.225, 15.046], [7.619, 1.974, 19.71], [8.88, 5.508, 17.546], [2.795, 1.148, 12.711], [0.224, 8.124, 13.654]]}, "run_times": ["melt and quench of 2 cells with the learned potential PET-MAD, 64 runs (168 atoms): 1,980 to 5,431 s each on 4 vCPUs (AMD EPYC, Intel Xeon).", "r²SCAN relaxation, 128 runs (168 atoms): 87 to 1,129 s each on 16 vCPUs (AMD EPYC, Intel Xeon).", "HSE06 single point, 4 runs (168 atoms): 411 to 964 s each on 16 vCPUs (AMD EPYC, Intel Xeon)."]}